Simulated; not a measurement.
{"formula": "GaMo3Te3", "space_group": "P6_3/m", "property": "electric field gradients and quadrupole couplings", "method": {"name": "r²SCAN+rVV10", "program": "dft", "known_error": "These runs use's own PAW data, which differ from the ground state's."}, "notes": ["The gradients are for atoms at rest. Vzz is the tensor's principal value of largest size. A coupling is the size of eQVzz/h, for the isotope's tabulated quadrupole moment Q (Stone, IAEA, INDC(NDS)-0833, 2021).", "Spin–orbit coupling is left out, which can move the gradients at and beside Te. In our tests it moved some heavy elements' by next to nothing, and Bi's in Bi₂Se₃ by over half."], "caution": "Some of these results are doubtful; see the notes after them.", "structure": {"cell": {"a": 9.212, "c": 4.584}, "sites": [["Ga", "2c", "1/3", "2/3", 0.25], ["Mo", "6h", 0.0386, 0.181, 0.25], ["Te", "6h", 0.3873, 0.3049, 0.25]], "relaxed_in": "r²SCAN+rVV10", "starting_structure": "a guess, made by putting other elements into another crystal's structure, and relaxing or resizing it with learned potentials"}, "values": {"sites": {"Ga": {"Vzz_1e21_V_per_m2": -0.78, "asymmetry": 0.0, "Vzz_axis": "along c", "isotope": "69Ga", "quadrupole_coupling_size_MHz": 3.23, "highest_NQR_line_MHz": 1.61}, "Mo": {"Vzz_1e21_V_per_m2": -6.9, "asymmetry": 0.54, "isotope": "95Mo", "quadrupole_coupling_size_MHz": 3.67, "highest_NQR_line_MHz": 1.05}, "Te": {"Vzz_1e21_V_per_m2": -14.5, "asymmetry": 0.84}}}, "ground_state": {"method": "r²SCAN+rVV10", "program": "dft", "energy_above_hull_meV_per_atom": 83, "magnetic_order": "none"}, "notes_on_the_results": {"notes": ["At Ga, a coarser mesh of k-points changes the gradient by 8%.", "By Löwdin's projections in the DFT code, Ga's p orbital along the axis of Vzz holds 0.40 electrons, and the two across it 0.40 each on average. These counts move charge from anions to cations, so they compare only between sites with like neighbours, and to about 0.03 electron. In our tests an imbalance of under 0.2 electron followed the gradient poorly.", "At Mo and Te, a coarser mesh of k-points may change the gradient by up to a quarter, or by 0.04 × 10²¹ V/m² where it is small.", "Where the asymmetry is near 1, Vzz's sign and axis say little.", "The remaining notes are on the crystal's structure and ground state.", "The ground state's bands, in r²SCAN+rVV10, touch or overlap only slightly, and that functional can close a real gap."]}, "run_times": {"this_property": ["r²SCAN+rVV10 single point with electric field gradients (14 atoms, 686 k-points): 2.0 min on 4 vCPUs (Intel Xeon).", "r²SCAN+rVV10 single point with electric field gradients on a coarser k-mesh as a check (14 atoms, 396 k-points): 1.7 min on 4 vCPUs (Intel Xeon).", "r²SCAN+rVV10 single point (14 atoms, 396 k-points): 24 s on 16 vCPUs (Intel Xeon).", "Together these used 21 vCPU-minutes."]}}